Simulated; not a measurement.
{"formula": "La4NiIn", "space_group": "C2/c", "property": "electric field gradients and quadrupole couplings", "method": {"name": "r²SCAN", "program": "our DFT code", "known_error": "In our tests on 74 crystals, 83 quadrupole couplings of various elements lay typically 10% from the measured ones, and within 25% four times in five, though small ones can be far off."}, "notes": ["The gradients are for atoms at rest. Vzz is the tensor's principal value of largest size. A coupling is the size of eQVzz/h, for the isotope's tabulated quadrupole moment Q (Stone, IAEA, INDC(NDS)-0833, 2021). A site's number counts its element's sites in the structure's order.", "Spin–orbit coupling is left out, which can move the gradients at and beside In. In our tests it moved some heavy elements' by next to nothing, and Bi's in Bi₂Se₃ by over half.", "The gradient at Ni is less sure than the known error says. In our repeats of gradients over 0.3 × 10²¹ V/m² that passed our other checks, our DFT code's and VASP's sizes differed by over a quarter at 17 of 48 sites of Ni and 12 of 44 of Ir, against 4% of all others."], "caution": "Some of these results are doubtful; see the notes after them.", "structure": {"cell": {"a": 8.987, "b": 14.616, "c": 6.285, "beta": 116.13}, "sites": [["La", "8f", 0.1164, 0.1908, 0.0777], ["La", "8f", 0.2399, 0.4306, 0.3523], ["Ni", "4e", 0, 1.005, 0.25], ["In", "4e", 0, 0.6166, 0.25]], "relaxed_in": "r²SCAN", "starting_structure": "a calculated one from the Alexandria database"}, "values": {"sites": {"La1": {"Vzz_1e21_V_per_m2": -12.9, "asymmetry": 0.74, "isotope": "139La", "quadrupole_coupling_size_MHz": 64.5, "highest_NQR_line_MHz": 13.0}, "La2": {"Vzz_1e21_V_per_m2": 2.9, "asymmetry": 0.71, "isotope": "139La", "quadrupole_coupling_size_MHz": 14.4, "highest_NQR_line_MHz": 2.93}, "Ni": {"Vzz_1e21_V_per_m2": 8.46, "asymmetry": 0.67, "isotope": "61Ni", "quadrupole_coupling_size_MHz": 33.1, "highest_NQR_line_MHz": 17.8}, "In": {"Vzz_1e21_V_per_m2": 7.42, "asymmetry": 0.82, "Vzz_axis": "at 73° to its shortest bond (to La)", "isotope": "115In", "quadrupole_coupling_size_MHz": 139, "highest_NQR_line_MHz": 21.8}}}, "ground_state": {"method": "r²SCAN", "program": "our DFT code", "energy_above_hull_meV_per_atom": 74, "magnetic_order": "none"}, "notes_on_the_results": {"notes": ["By Löwdin's projections, In's p orbital along the axis of Vzz holds 0.80 electrons, and the two across it 0.79 each on average. These counts move charge from anions to cations, so they compare only between sites with like neighbours, and to about 0.03 electron. In our tests an imbalance of under 0.2 electron followed the gradient poorly.", "At La1, La2 and Ni, a coarser mesh of k-points may change the gradient by up to a quarter, or by 0.04 × 10²¹ V/m² where it is small.", "Where the asymmetry is near 1, Vzz's sign and axis say little.", "The remaining notes are on the crystal's structure and ground state.", "Another structure of this formula, one from Alexandria in space group P2_1/m, lies 32 meV per atom below the crystal."]}, "run_times": {"this_property": ["Our DFT code, r²SCAN single point with electric field gradients, 2 runs (12 atoms): 29 s (588 k-points) and 29 s (288 k-points) on 16 vCPUs.", "Our DFT code, r²SCAN single point (12 atoms, 288 k-points): 52 s on 16 vCPUs (Intel Xeon).", "Together these used 29 vCPU-minutes."]}}